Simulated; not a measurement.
{"series": "Gases in amorphous Sc₂O₃", "what_changes": "the gas", "about": "These values are gathered from the members' own records, and the series may have further members that aren't given here. A pair of members is compared in the methods that have both. The methods disagree on it if two put it in opposite orders, each by more than any stated margin, and it's otherwise too close to tell if one is within that margin. Signs are counted likewise. A percentage is null where the mean size is within the margin. Agreement between methods doesn't show that they're right.", "quantities": [{"quantity": "the energy of solution at the lowest site, above the free gas, in eV", "methods_and_checks": ["Plane-wave PAW DFT in VASP 6.6.1, at Γ, as medians over up to five periodic amorphous cells of about 100 to 150 atoms, each with one whole, neutral molecule or atom of the gas. The cells were quenched by a learned potential, or built by bond switching with an assumed chemistry, and then relaxed by DFT. A learned potential proposed the sites and paths, with N₂ standing in for O₂ and NO, and r²SCAN+rVV10 converged those that decide. The other methods are single points at its structures, and r²SCAN alone lacks long-range dispersion. There is no zero-point or thermal term. Only the whole gas is followed. One that reacts with a film may be held more tightly, or pass through in another form, which these values leave out. r²SCAN+rVV10's medians, with zero-point energy, were compared with measurements by marks that were set beforehand. For He, Ne, H₂, O₂, Ar and N₂ in plain, melt-quenched amorphous SiO₂ they're 0.07 eV from silica glass's heats of solution on average, and five bind too strongly. That passes the mark of 0.1 eV, but is 64% of their mean size, so it shows little more than that they're small. SiO₂ of ordinary density that was built by bond switching does the same. No other member was checked."], "members": [{"member": "He", "note": "In 5 of 5 cells, r²SCAN+rVV10 gives 0.61, 0.46, 0.23, 0.26 and 0.53.", "r²SCAN+rVV10": 0.46, "rev-vdW-DF2": 0.51, "PBE0-D3(BJ)": 0.48, "r²SCAN": 0.53}, {"member": "Ne", "note": "In 5 of 5 cells, r²SCAN+rVV10 gives 1.05, 0.75, 0.34, 0.28 and 1.05.", "r²SCAN+rVV10": 0.75, "rev-vdW-DF2": 0.93, "PBE0-D3(BJ)": 0.99, "r²SCAN": 0.91}, {"member": "Ar", "note": "In 5 of 5 cells, r²SCAN+rVV10 gives 1.94, 2.30, 1.51, 1.11 and 2.10.", "r²SCAN+rVV10": 1.94, "rev-vdW-DF2": 2.13, "PBE0-D3(BJ)": 1.78, "r²SCAN": 2.24}, {"member": "Kr", "note": "In 5 of 5 cells, r²SCAN+rVV10 gives 2.66, 2.96, 2.23, 1.22 and 2.84.", "r²SCAN+rVV10": 2.66, "rev-vdW-DF2": 2.74, "PBE0-D3(BJ)": 2.53, "r²SCAN": 3.06}, {"member": "H₂", "note": "In 5 of 5 cells, r²SCAN+rVV10 gives 0.67, 0.41, 0.10, 0.14 and 0.48. Doubts: the gas sometimes reacted with the film in the learned potential.", "r²SCAN+rVV10": 0.41, "rev-vdW-DF2": 0.5, "PBE0-D3(BJ)": 0.32, "r²SCAN": 0.53}, {"member": "H₂O", "note": "In 5 of 5 cells, r²SCAN+rVV10 gives 0.47, -0.18, -0.75, -0.55 and -0.10. Doubts: the gas often reacted with the film in the learned potential.", "r²SCAN+rVV10": -0.18, "rev-vdW-DF2": 0.06, "PBE0-D3(BJ)": -0.12, "r²SCAN": 0.09}, {"member": "N₂", "note": "In 5 of 5 cells, r²SCAN+rVV10 gives 1.80, 2.12, 1.05, 0.99 and 1.85. Doubts: the gas sometimes reacted with the film in the learned potential.", "r²SCAN+rVV10": 1.8, "rev-vdW-DF2": 1.89, "PBE0-D3(BJ)": 1.85, "r²SCAN": 2.17}, {"member": "O₂", "note": "In 5 of 5 cells, r²SCAN+rVV10 gives 1.73, 1.36, 0.54, 0.61 and 1.32. Doubts: the gas is partly an ion; spin has passed to the film.", "r²SCAN+rVV10": 1.32, "rev-vdW-DF2": 1.33, "PBE0-D3(BJ)": 1.9, "r²SCAN": 1.67}], "agreement": {"margin": 0.05, "all methods but r²SCAN": {"on_each_member's_sign": {"agree": 7, "disagree": 1}, "on_each_pair's_order": {"agree": 24, "disagree": 2, "too_close_to_tell": 2}}, "all methods": {"on_each_member's_sign": {"agree": 7, "disagree": 1}, "on_each_pair's_order": {"agree": 24, "disagree": 2, "too_close_to_tell": 2}}, "rev-vdW-DF2 against r²SCAN+rVV10": {"on_each_member's_sign": {"agree": 7, "disagree": 1}, "on_each_pair's_order": {"agree": 27, "disagree": 0, "too_close_to_tell": 1}, "mean_difference": 0.116, "mean_absolute_difference_as_percent_of_the_mean_size": 9.8, "mean_absolute_difference_in_changes_between_members_as_percent_of_their_mean_size": 8.1}, "PBE0-D3(BJ) against r²SCAN+rVV10": {"on_each_member's_sign": {"agree": 8, "disagree": 0}, "on_each_pair's_order": {"agree": 24, "disagree": 2, "too_close_to_tell": 2}, "mean_difference": 0.0712, "mean_absolute_difference_as_percent_of_the_mean_size": 14.0, "mean_absolute_difference_in_changes_between_members_as_percent_of_their_mean_size": 23.4}, "r²SCAN against r²SCAN+rVV10": {"on_each_member's_sign": {"agree": 7, "disagree": 1}, "on_each_pair's_order": {"agree": 27, "disagree": 0, "too_close_to_tell": 1}, "mean_difference": 0.255, "mean_absolute_difference_as_percent_of_the_mean_size": 21.4, "mean_absolute_difference_in_changes_between_members_as_percent_of_their_mean_size": 13.0}}}, {"quantity": "the barrier to permeation, which is the highest energy on the lowest endless path minus the free gas's, in eV", "methods_and_checks": ["Plane-wave PAW DFT in VASP 6.6.1, at Γ, as medians over up to five periodic amorphous cells of about 100 to 150 atoms, each with one whole, neutral molecule or atom of the gas. The cells were quenched by a learned potential, or built by bond switching with an assumed chemistry, and then relaxed by DFT. A learned potential proposed the sites and paths, with N₂ standing in for O₂ and NO, and r²SCAN+rVV10 converged those that decide. The other methods are single points at its structures, and r²SCAN alone lacks long-range dispersion. There is no zero-point or thermal term. Only the whole gas is followed. One that reacts with a film may be held more tightly, or pass through in another form, which these values leave out. r²SCAN+rVV10's medians, with zero-point energy, were compared with measurements by marks that were set beforehand. Plain, melt-quenched amorphous SiO₂ passes, against silica glass. For He, Ne, H₂, O₂, Ar and N₂ the barriers to diffusion are off by 0.11 eV (14%) on average, and the permeabilities, at 200 to 1,000 °C, by a factor of 5. With Kr too, the permeabilities' activation energies are off by 0.16 eV (19%). Ar's barriers are too high, and O₂'s and N₂'s too low. SiO₂ of ordinary density that was built by bond switching is too open: its permeabilities are about 30 times too high, and their activation energies just miss their mark of 25%. A looser set of four barriers to diffusion, whose real films may differ from these cells, is off by 44%, and misses its mark of 35%. He's in amorphous ZrSiO₄ is within 1%, and water's is too low by under 10% in SiO₂ and by about a quarter in porous SiCOH, but H₂'s in hydrogenated carbon is six times too high. Against membranes that probably have pores or defects, with no mark, the activation energies of He and H₂ in SiC:H are six to eight times too high, and in the most methylated SiCOH, He's is about 20% too high and CO₂'s a third of the measured one. So a deposited film may pass a gas far more easily than these cells do. No other member was checked."], "members": [{"member": "He", "note": "In 5 of 5 cells, r²SCAN+rVV10 gives 1.69, 1.36, 1.68, 1.85 and 1.71. Doubts: a lower path may have been missed.", "r²SCAN+rVV10": 1.69, "rev-vdW-DF2": 1.75, "PBE0-D3(BJ)": 1.67, "r²SCAN": 1.74}, {"member": "Ne", "note": "In 5 of 5 cells, r²SCAN+rVV10 gives 2.84, 2.12, 2.42, 2.64 and 2.58. Doubts: a cell's value may be too low; a lower path may have been missed.", "r²SCAN+rVV10": 2.58, "rev-vdW-DF2": 2.74, "PBE0-D3(BJ)": 2.7, "r²SCAN": 2.72}, {"member": "Ar", "note": "In 5 of 5 cells, r²SCAN+rVV10 gives 5.23, 4.84, 5.05, 4.33 and 4.59. Doubts: a lower path may have been missed; a relaxation failed.", "r²SCAN+rVV10": 4.84, "rev-vdW-DF2": 4.87, "PBE0-D3(BJ)": 4.85, "r²SCAN": 5.15}, {"member": "Kr", "note": "In 5 of 5 cells, r²SCAN+rVV10 gives 5.64, 6.03, 6.49, 5.18 and 5.86. Doubts: a lower path may have been missed; the film settled round the gas.", "r²SCAN+rVV10": 5.86, "rev-vdW-DF2": 5.8, "PBE0-D3(BJ)": 5.78, "r²SCAN": 6.25}, {"member": "H₂", "note": "In 5 of 5 cells, r²SCAN+rVV10 gives 2.03, 1.48, 1.91, 2.02 and 1.80. Doubts: the gas sometimes reacted with the film in DFT; a lower path may have been missed.", "r²SCAN+rVV10": 1.91, "rev-vdW-DF2": 1.95, "PBE0-D3(BJ)": 1.83, "r²SCAN": 2.03}, {"member": "N₂", "note": "In 5 of 5 cells, r²SCAN+rVV10 gives 4.59, 5.45, 4.12, 3.88 and 4.13. Doubts: the gas sometimes reacted with the film in the learned potential; a lower path may have been missed; the gas is partly an ion; a cell's value may be too low.", "r²SCAN+rVV10": 4.13, "rev-vdW-DF2": 4.13, "PBE0-D3(BJ)": 4.41, "r²SCAN": 4.49}, {"member": "O₂", "note": "In 4 of 5 cells, r²SCAN+rVV10 gives 3.48, 4.14, 3.11 and 4.14. Doubts: the gas often reacted with the film in DFT; the cells with no path may be the higher ones; a relaxation failed; the gas is partly an ion; spin has passed to the film; a lower path may have been missed; a cell's value may be too low.", "r²SCAN+rVV10": 3.81, "rev-vdW-DF2": 3.67, "PBE0-D3(BJ)": 4.47, "r²SCAN": 4.15}], "agreement": {"margin": 0.05, "all methods but r²SCAN": {"on_each_member's_sign": {"agree": 7, "disagree": 0}, "on_each_pair's_order": {"agree": 20, "disagree": 1}}, "all methods": {"on_each_member's_sign": {"agree": 7, "disagree": 0}, "on_each_pair's_order": {"agree": 20, "disagree": 1}}, "rev-vdW-DF2 against r²SCAN+rVV10": {"on_each_member's_sign": {"agree": 7, "disagree": 0}, "on_each_pair's_order": {"agree": 21, "disagree": 0}, "mean_difference": 0.0129, "mean_absolute_difference_as_percent_of_the_mean_size": 2.0, "mean_absolute_difference_in_changes_between_members_as_percent_of_their_mean_size": 5.9}, "PBE0-D3(BJ) against r²SCAN+rVV10": {"on_each_member's_sign": {"agree": 7, "disagree": 0}, "on_each_pair's_order": {"agree": 20, "disagree": 1}, "mean_difference": 0.127, "mean_absolute_difference_as_percent_of_the_mean_size": 5.0, "mean_absolute_difference_in_changes_between_members_as_percent_of_their_mean_size": 15.5}, "r²SCAN against r²SCAN+rVV10": {"on_each_member's_sign": {"agree": 7, "disagree": 0}, "on_each_pair's_order": {"agree": 21, "disagree": 0}, "mean_difference": 0.244, "mean_absolute_difference_as_percent_of_the_mean_size": 6.9, "mean_absolute_difference_in_changes_between_members_as_percent_of_their_mean_size": 8.5}}}, {"quantity": "the barrier to diffusion, which is the highest energy on the lowest endless path minus the lowest site's, in eV", "methods_and_checks": ["Plane-wave PAW DFT in VASP 6.6.1, at Γ, as medians over up to five periodic amorphous cells of about 100 to 150 atoms, each with one whole, neutral molecule or atom of the gas. The cells were quenched by a learned potential, or built by bond switching with an assumed chemistry, and then relaxed by DFT. A learned potential proposed the sites and paths, with N₂ standing in for O₂ and NO, and r²SCAN+rVV10 converged those that decide. The other methods are single points at its structures, and r²SCAN alone lacks long-range dispersion. There is no zero-point or thermal term. Only the whole gas is followed. One that reacts with a film may be held more tightly, or pass through in another form, which these values leave out. r²SCAN+rVV10's medians, with zero-point energy, were compared with measurements by marks that were set beforehand. Plain, melt-quenched amorphous SiO₂ passes, against silica glass. For He, Ne, H₂, O₂, Ar and N₂ the barriers to diffusion are off by 0.11 eV (14%) on average, and the permeabilities, at 200 to 1,000 °C, by a factor of 5. With Kr too, the permeabilities' activation energies are off by 0.16 eV (19%). Ar's barriers are too high, and O₂'s and N₂'s too low. SiO₂ of ordinary density that was built by bond switching is too open: its permeabilities are about 30 times too high, and their activation energies just miss their mark of 25%. A looser set of four barriers to diffusion, whose real films may differ from these cells, is off by 44%, and misses its mark of 35%. He's in amorphous ZrSiO₄ is within 1%, and water's is too low by under 10% in SiO₂ and by about a quarter in porous SiCOH, but H₂'s in hydrogenated carbon is six times too high. Against membranes that probably have pores or defects, with no mark, the activation energies of He and H₂ in SiC:H are six to eight times too high, and in the most methylated SiCOH, He's is about 20% too high and CO₂'s a third of the measured one. So a deposited film may pass a gas far more easily than these cells do. No other member was checked."], "members": [{"member": "He", "note": "In 5 of 5 cells, r²SCAN+rVV10 gives 1.07, 0.90, 1.44, 1.60 and 1.18. Doubts: a lower path may have been missed.", "r²SCAN+rVV10": 1.18, "rev-vdW-DF2": 1.15, "PBE0-D3(BJ)": 1.1, "r²SCAN": 1.16}, {"member": "Ne", "note": "In 5 of 5 cells, r²SCAN+rVV10 gives 1.79, 1.38, 2.08, 2.36 and 1.53. Doubts: a cell's value may be too low; a lower path may have been missed.", "r²SCAN+rVV10": 1.79, "rev-vdW-DF2": 1.75, "PBE0-D3(BJ)": 1.84, "r²SCAN": 1.79}, {"member": "Ar", "note": "In 5 of 5 cells, r²SCAN+rVV10 gives 3.29, 2.55, 3.54, 3.21 and 2.49. Doubts: a lower path may have been missed; a relaxation failed.", "r²SCAN+rVV10": 3.21, "rev-vdW-DF2": 3.13, "PBE0-D3(BJ)": 3.18, "r²SCAN": 3.19}, {"member": "Kr", "note": "In 5 of 5 cells, r²SCAN+rVV10 gives 2.98, 3.07, 4.26, 3.96 and 3.02. Doubts: a lower path may have been missed; the film settled round the gas.", "r²SCAN+rVV10": 3.07, "rev-vdW-DF2": 2.99, "PBE0-D3(BJ)": 3.0, "r²SCAN": 3.04}, {"member": "H₂", "note": "In 5 of 5 cells, r²SCAN+rVV10 gives 1.36, 1.07, 1.81, 1.89 and 1.32. Doubts: the gas sometimes reacted with the film in DFT; a lower path may have been missed.", "r²SCAN+rVV10": 1.36, "rev-vdW-DF2": 1.29, "PBE0-D3(BJ)": 1.39, "r²SCAN": 1.35}, {"member": "N₂", "note": "In 5 of 5 cells, r²SCAN+rVV10 gives 2.79, 3.33, 3.07, 2.89 and 2.28. Doubts: the gas sometimes reacted with the film in the learned potential; a lower path may have been missed; the gas is partly an ion; a cell's value may be too low.", "r²SCAN+rVV10": 2.89, "rev-vdW-DF2": 2.8, "PBE0-D3(BJ)": 2.85, "r²SCAN": 2.86}, {"member": "O₂", "note": "In 4 of 5 cells, r²SCAN+rVV10 gives 1.75, 2.78, 2.51 and 2.82. Doubts: the gas often reacted with the film in DFT; the cells with no path may be the higher ones; a relaxation failed; the gas is partly an ion; spin has passed to the film; a lower path may have been missed; a cell's value may be too low.", "r²SCAN+rVV10": 2.65, "rev-vdW-DF2": 2.52, "PBE0-D3(BJ)": 2.73, "r²SCAN": 2.64}], "agreement": {"margin": 0.05, "all methods but r²SCAN": {"on_each_member's_sign": {"agree": 7, "disagree": 0}, "on_each_pair's_order": {"agree": 21, "disagree": 0}}, "all methods": {"on_each_member's_sign": {"agree": 7, "disagree": 0}, "on_each_pair's_order": {"agree": 21, "disagree": 0}}, "rev-vdW-DF2 against r²SCAN+rVV10": {"on_each_member's_sign": {"agree": 7, "disagree": 0}, "on_each_pair's_order": {"agree": 21, "disagree": 0}, "mean_difference": -0.0743, "mean_absolute_difference_as_percent_of_the_mean_size": 3.2, "mean_absolute_difference_in_changes_between_members_as_percent_of_their_mean_size": 3.9}, "PBE0-D3(BJ) against r²SCAN+rVV10": {"on_each_member's_sign": {"agree": 7, "disagree": 0}, "on_each_pair's_order": {"agree": 21, "disagree": 0}, "mean_difference": -0.00857, "mean_absolute_difference_as_percent_of_the_mean_size": 2.4, "mean_absolute_difference_in_changes_between_members_as_percent_of_their_mean_size": 7.4}, "r²SCAN against r²SCAN+rVV10": {"on_each_member's_sign": {"agree": 7, "disagree": 0}, "on_each_pair's_order": {"agree": 21, "disagree": 0}, "mean_difference": -0.0171, "mean_absolute_difference_as_percent_of_the_mean_size": 0.7, "mean_absolute_difference_in_changes_between_members_as_percent_of_their_mean_size": 1.3}}}]}